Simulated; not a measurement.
{"formula": "La8Ga2Ti2O19", "space_group": "Pm", "property": "spin–orbit splittings at the band edges", "method": {"name": "r²SCAN with spin–orbit coupling", "program": "dft", "known_error": "In our tests on 11 semiconductors with no atom heavier than tellurium, r²SCAN's split-off energies were typically 5% under the measured ones (in Carrier and Wei, arXiv:cond-mat/0403409), while its gaps are usually too narrow, and its spin splittings have had only one test against measurement (Sakano et al., arXiv:1205.3005)."}, "notes": ["The bands, and so the gap, were made self-consistent with spin–orbit coupling, with no atom moved.", "Coordinates of k are in the reciprocal axes of the conventional cell.", "The remaining notes are on the crystal's structure and ground state.", "In a wide-gap oxide of Ti, V, Nb, Ta, Mo or W, the gap in r²SCAN is typically 0 to 15% below the measured edge of absorption, by our tests."], "structure": {"cell": {"a": 11.141, "b": 3.933, "c": 11.288, "beta": 90.16}, "sites": [["La", "1a", 0, 0, 0], ["La", "1a", 0.0433, 0, 0.6577], ["La", "1a", 0.4948, 0, 0.9243], ["La", "1a", 0.5369, 0, 0.2776], ["La", "1b", 0.2816, 0.5, 0.131], ["La", "1b", 0.321, 0.5, 0.5148], ["La", "1b", 0.7726, 0.5, 0.7821], ["La", "1b", 0.8039, 0.5, 0.4324], ["Ga", "1a", 0.0859, 0, 0.3415], ["Ga", "1b", 0.2056, 0.5, 0.845], ["Ti", "1a", 0.5993, 0, 0.5924], ["Ti", "1b", 0.7045, 0.5, 0.0865], ["O", "1a", 0.1405, 0, 0.1951], ["O", "1a", 0.1556, 0, 0.8406], ["O", "1a", 0.1865, 0, 0.4658], ["O", "1a", 0.3999, 0, 0.113], ["O", "1a", 0.4411, 0, 0.5583], ["O", "1a", 0.637, 0, 0.7518], ["O", "1a", 0.6613, 0, 0.0925], ["O", "1a", 0.6822, 0, 0.4478], ["O", "1a", 0.8955, 0, 0.8174], ["O", "1a", 0.9332, 0, 0.3822], ["O", "1b", 0.1173, 0.5, 0.9941], ["O", "1b", 0.1847, 0.5, 0.6765], ["O", "1b", 0.3598, 0.5, 0.9086], ["O", "1b", 0.3992, 0.5, 0.3207], ["O", "1b", 0.6193, 0.5, 0.9433], ["O", "1b", 0.6377, 0.5, 0.5937], ["O", "1b", 0.6674, 0.5, 0.2517], ["O", "1b", 0.8574, 0.5, 0.041], ["O", "1b", 0.9134, 0.5, 0.6138]], "relaxed_in": "r²SCAN", "starting_structure": "a calculated one from the Materials Project"}, "values": {"r²SCAN_gap_without_the_coupling_eV": 3.05, "r²SCAN_gap_with_the_coupling_eV": 3.04, "valence_top_at": "near k = (0.42, 0.27, −0.13)", "conduction_bottom_at": "Γ", "valence_spin_splitting_meV": 27, "conduction_spin_splitting_meV": 0, "conduction_spin_splitting_coefficient_α_eV_Å": "under 0.05"}, "ground_state": {"method": "r²SCAN", "program": "dft", "energy_above_hull_meV_per_atom": 52, "magnetic_order": "none"}, "notes_on_the_results": {"notes": ["Without the coupling, neither edge is a threefold level that lies clear of the other bands, so no split-off energy is given.", "Spins at the valence edge: the band's two branches lie 27 meV apart. The edge is a valley away from the k-points at which time reversal makes them meet, so it has no linear coefficient.", "Spins at the conduction edge: the band's two branches lie within 1 meV of each other. Near Γ they have no splitting that is linear in k, or one with a coefficient under 0.05 eV Å. The fit gives about 0.021, which is too small to be resolved here."]}, "run_times": {"this_property": ["r²SCAN+SOC single point with band energies (31 atoms, 20 k-points, with a search for the band edges over many further k-points): 3.7 min on 16 vCPUs (AMD EPYC)."]}}